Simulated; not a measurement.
{"formula": "CsRb3K4I8", "space_group": "R-3m", "property": "orbital make-up of the electronic states", "method": {"name": "r²SCAN+rVV10, with Löwdin's projections of the states", "program": "our DFT code", "known_error": "In our tests on 61 crystals, our DFT code and VASP agreed within 0.05 eV on a centre and 1 point on a share nine times in ten, but another choice of orbitals often changes a share by 10 to 60% of itself, and typically moves a centre by 0.1 eV, or by 0.3 for an early metal's d and 0.7 for a metal's p."}, "notes": ["Our DFT code projects the states on free atoms' orbitals, made orthogonal by Löwdin's method, and our own script averages over energy, so counts and shares are approximate.", "A shell's centre is the mean energy of the middle 80% of its filled states, over all its element's atoms, and its marks are the means around their 10% and 90% points. Its count includes its share of the bonds, so a formally empty shell has one too.", "Energies are from the valence-band top, and states are counted down to −17 eV. A shell may have gaps between its marks, so its centre is a mean and needn't be a level. Weight in a distant band can pull a mark far out, and the centre too.", "The shares of the highest filled and the lowest empty state are means over any states that are degenerate with them. Those within 0.3 eV can differ, since a flatter band nearby can outweigh that state.", "The empty d shell of Cs isn't projected on, so the other atoms' shares take in part of that weight.", "These states are calculated without spin–orbit coupling, which would split Cs 5p, I 5p and Rb 4p.", "The remaining notes are on the crystal's structure and ground state.", "The gap of a halide in r²SCAN+rVV10 is typically 25 to 35% too narrow, by our tests.", "With spin–orbit coupling a gap in r²SCAN+rVV10 is usually too narrow, so it needn't be nearer the real one than the gap without."], "caution": "Some of these results are doubtful; see the notes after them.", "values": {"filled_shells": {"Cs 5p": {"electrons_per_atom": 6.0, "centre_eV": -6.77, "lower_mark_eV": -6.8, "upper_mark_eV": -6.8}, "Rb 4p": {"electrons_per_atom": 6.0, "centre_eV": -9.46, "lower_mark_eV": -9.6, "upper_mark_eV": -9.4}, "K 3p": {"electrons_per_atom": 6.0, "centre_eV": -12.26, "lower_mark_eV": -12.3, "upper_mark_eV": -12.1}, "I 5p": {"electrons_per_atom": 5.7, "centre_eV": -0.51, "lower_mark_eV": -1.0, "upper_mark_eV": -0.2}}, "shares_within_0.3_eV_of_the_valence_band_top_percent": {"I 5p": 98, "the rest": 2}, "shares_within_0.3_eV_of_the_conduction_band_bottom_percent": {"I 5p": 2, "the rest": 98}, "shares_of_the_highest_filled_state_percent": {"I 5p": 99, "the rest": 1}, "shares_of_the_lowest_empty_state_percent": {"the rest": 100}}, "structure": {"cell": {"a": 10.166, "c": 25.057}, "sites": [["Cs", "3a", 0, 0, 0], ["Rb", "9e", 0.5, 0, 0], ["K", "3b", 0, 0, 0.5], ["K", "9d", 0.5, 0, 0.5], ["I", "6c", 0, 0, 0.2461], ["I", "18h", 0.1633, 0.8367, 0.5777]], "relaxed_in": "r²SCAN+rVV10", "starting_structure": "a calculated one from the Alexandria database"}, "ground_state": {"method": "r²SCAN+rVV10", "program": "our DFT code", "energy_above_hull_meV_per_atom": 10, "magnetic_order": "none"}, "notes_on_the_results": {"notes": ["The highest energy at which Cs 5p holds most of the states is −6.75 eV, and the next band begins 5.50 eV above that. The highest energy at which Rb 4p holds most of the states is −9.35 eV, and the next band begins 2.55 eV above that. The highest energy at which K 3p holds most of the states is −12.05 eV, and the next band begins 1.20 eV above that.", "The rest of the states lies in shells that aren't named, such as most elements' outer s, or in no orbital, as between the atoms. At the conduction-band bottom it is so large that the named shells are a poor description. Most metals' empty p shells aren't projected on, so their neighbours' counts and shares take in part of that weight."]}, "run_times": {"this_property": ["Our DFT code, r²SCAN+rVV10 single point with density of states (16 atoms, 3×3×3 k-mesh, 7×7×7 k-mesh for the density of states): 59 s on 16 vCPUs (Intel Xeon)."]}}